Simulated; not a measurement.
{"formula": "LaTiIr2Al", "space_group": "I-4m2", "property": "Bader charges", "method": {"name": "r²SCAN, with Bader's analysis of the density", "program": "our DFT code", "known_error": "In our tests on over 100 crystals, our DFT code's and VASP's mean charges of an element differed by 0.01 e in the median, and by about 0.3 e at most, in perchlorates, where our DFT code's match a calculation with all the electrons."}, "notes": ["A Bader charge is not an oxidation state: in a salt it's usually smaller, and in an alloy it also counts how the atoms share the space.", "Our own script averages the atoms' charges, and gives any maximum of the density on a bond between two like atoms of a non-metal or metalloid to those atoms.", "Electrons between the atoms, as in an electride, count as an atom's unless the density has a maximum there.", "The values leave out spin–orbit coupling."], "structure": {"cell": {"a": 4.105, "c": 11.498}, "sites": [["La", "2a", 0, 0, 0], ["Ti", "2c", 0, 0.5, 0.25], ["Ir", "4e", 0, 0, 0.382], ["Al", "2d", 0, 0.5, 0.75]], "relaxed_in": "r²SCAN", "starting_structure": "a calculated one from the Alexandria database"}, "values": {"mean_charges_e": {"La": 1.56, "Ti": 1.41, "Ir": -2.41, "Al": 1.85}, "mean_basin_volumes_Å3": {"La": 20.7, "Ti": 10.5, "Ir": 29.3, "Al": 7.0}}, "ground_state": {"method": "r²SCAN", "program": "our DFT code", "energy_above_hull_meV_per_atom": 0, "magnetic_order": "none"}, "run_times": {"this_property": ["Our DFT code, r²SCAN single point with Bader charges (5 atoms, 864 k-points): 21 s on 4 vCPUs (AMD EPYC)."]}}